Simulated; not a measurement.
{"material": "amorphous Si₇₀Ba₃₀ oxide", "family": "silicate glasses and oxynitrides", "design": {"base": "Si", "second": "Ba", "second_percent": 30, "third": null, "third_percent": 0, "fourth": null, "fourth_percent": 0, "nitrogen": 0}, "nominal_atomic_percent": {"Ba": 11.11, "O": 62.96, "Si": 25.93}, "method": "One cell of this glass, which learned potentials quenched from the melt and DFT then relaxed. One cell's values scatter about the glass's. Springs kept the hot anions from pairing. So fast a quench leaves more disorder than a real glass has, and the composition may really crystallise or unmix. VASP then calculated the cells in r²SCAN+rVV10 at one k-point, without spin. A cell counts as relaxed if no force is over 0.15 eV/Å. A learned potential proposes how the ions follow a strain or a field, and directions in which it slides are pinned. That can leave one cell's modulus a fifth too high. The moduli are Voigt's averages, an upper bound. Neighbours are counted within 1.32 times the cation's usual distance to its three nearest anions, and their means are over the cations. The mean bond length averages each kind of bond's median. The formation energy is from the elements' crystals and molecules, whose runs had their own cutoff and k-meshes, with no correction. The electrons' responses are plain r²SCAN's. The spectrum is of independent electrons on a finer mesh, with the empty bands raised by HSE06's shift. Tauc's line is fitted where α is 30,000 to 200,000 per cm, and no gap is given where it ends well below the cells' lowest transitions. The index is at 633 nm, from ε∞ in a finite field, with that spectrum's dispersion.", "check_against_measurements": {"summary": "Against measurements on dense films and bulk glasses of oxides and oxynitrides, this method's mean error, and its root-mean-square error in a change, were: density 1% low and 5% (45 cases); Young's modulus 18% low and 21% (29 cases); index 1% high and 3% (34 cases); dielectric constant κ 3% low and 37% (76 cases); Tauc gap 13% low and 23% (31 cases, and 1 with no value). Over amorphous materials of all sorts, they were 1% high and 2% for 50 bond lengths, and 1% high and 13% for 53 coordination numbers. No formation energy or thermal conductivity was compared.", "properties": {"density": {"bar": "met", "least_change_taken_as_resolved": "12%"}, "Young's modulus": {"bar": "missed, with an error in a change of 21% (23% among films), against a bar of 11% and 64% for predicting no change", "least_change_taken_as_resolved": "26%"}, "refractive index": {"bar": "missed, with an error in a change of 4.1% among films, against a bar of 3.5% and 19% for predicting no change", "least_change_taken_as_resolved": "7%"}, "dielectric constant κ": {"bar": "missed, with an error in a change of 37% (45% among films), against a bar of 15% and 90% for predicting no change", "least_change_taken_as_resolved": "57%"}, "Tauc gap": {"bar": "missed, with an error in a change of 23%, against a bar of 9% and 39% for predicting no change", "least_change_taken_as_resolved": "26%"}, "mean bond length": {"bar": "missed, with an error in a change of 2.7% among films, against a bar of 2% and 22% for predicting no change", "least_change_taken_as_resolved": "4%"}, "mean coordination number": {"bar": "missed, with an error in a change of 13% (15% among films), against a bar of 10% and 69% for predicting no change", "least_change_taken_as_resolved": "17%"}}}, "atoms_in_the_cell": {"Ba": 11, "O": 63, "Si": 26}, "density_g_per_cm3": 3.399, "youngs_modulus_gpa": 47.568, "mean_coordination": 4.838, "mean_bond_length_angstrom": 2.117, "formation_energy_ev_per_atom": -3.094, "bulk_modulus_gpa": 44.665, "shear_modulus_gpa": 17.984, "failures": [], "structure_from_the_learned_potential": {"cubic_cell_side_angstrom": 11.684, "positions_angstrom": {"Ba": [[6.388, 3.76, 1.123], [5.696, 6.268, 5.242], [5.4, 9.938, 11.488], [9.522, 1.358, 2.369], [3.997, 3.81, 9.086], [8.27, 11.557, 8.283], [3.739, 2.802, 4.806], [2.981, 6.544, 2.612], [11.288, 9.552, 4.791], [8.309, 4.335, 8.704], [0.131, 2.323, 6.769]], "O": [[10.391, 4.982, 10.818], [5.827, 4.139, 3.758], [7.165, 2.173, 8.154], [2.075, 4.042, 7.024], [7.284, 6.276, 0.483], [5.44, 7.034, 2.339], [10.085, 1.749, 8.871], [1.786, 11.363, 2.977], [0.589, 7.545, 8.857], [1.663, 1.498, 4.934], [5.99, 4.965, 10.349], [8.691, 8.494, 5.109], [3.981, 10.62, 5.688], [6.626, 9.69, 9.357], [4.643, 2.309, 7.188], [7.869, 8.306, 7.484], [2.624, 9.653, 1.174], [2.929, 5.382, 4.853], [6.265, 9.619, 4.718], [3.689, 0.348, 1.151], [3.156, 7.223, 9.506], [10.309, 4.201, 6.113], [5.417, 7.686, 8.039], [7.447, 8.751, 1.407], [0.121, 4.01, 1.046], [6.244, 4.401, 7.121], [11.201, 5.254, 8.436], [2.499, 3.972, 2.317], [9.9, 8.326, 2.458], [10.182, 5.955, 1.528], [10.146, 6.108, 4.154], [10.784, 0.824, 11.342], [3.258, 0.855, 10.278], [4.572, 2.585, 11.597], [8.396, 4.062, 4.299], [0.987, 6.428, 6.467], [5.294, 7.578, 11.139], [0.143, 10.162, 0.298], [2.886, 11.371, 8.003], [6.684, 2.315, 5.51], [2.188, 10.198, 10.291], [1.354, 5.481, 10.305], [3.129, 8.865, 7.476], [0.577, 2.028, 2.587], [8.404, 10.324, 3.3], [0.79, 0.63, 9.313], [9.913, 10.372, 9.985], [1.325, 10.282, 6.179], [9.403, 10.574, 0.959], [3.536, 6.217, 7.198], [7.405, 7.051, 9.641], [7.948, 6.667, 2.914], [8.421, 6.064, 6.097], [3.994, 8.202, 4.527], [7.261, 2.094, 2.95], [8.44, 10.979, 5.847], [1.442, 7.908, 11.373], [4.319, 10.417, 3.061], [11.145, 0.251, 4.075], [10.382, 7.519, 7.017], [9.122, 3.521, 0.957], [0.308, 3.072, 9.936], [1.935, 2.196, 0.402]], "Si": [[6.887, 7.194, 1.772], [10.462, 10.844, 11.349], [6.802, 8.258, 8.719], [8.8, 9.465, 1.988], [7.025, 3.125, 4.145], [3.079, 10.913, 2.16], [2.242, 11.607, 9.439], [7.855, 9.956, 4.83], [2.783, 10.294, 6.764], [11.679, 4.659, 9.899], [0.887, 0.871, 3.718], [6.36, 6.451, 10.787], [1.36, 3.124, 1.636], [9.56, 6.724, 2.773], [1.637, 7.067, 9.999], [10.297, 4.539, 0.731], [2.332, 5.454, 6.325], [9.372, 5.008, 5.166], [3.811, 7.562, 8.05], [8.85, 7.589, 6.452], [6.172, 2.771, 7.029], [1.553, 9.514, 11.616], [4.613, 9.651, 4.524], [11.248, 1.561, 9.92], [3.389, 1.578, 0.069], [11.615, 6.652, 7.656]]}}, "structure_relaxed_by_dft": {"cubic_cell_side_angstrom": 11.664, "positions_angstrom": {"Ba": [[6.388, 3.751, 1.129], [5.681, 6.276, 5.232], [5.359, 9.91, 11.476], [9.511, 1.368, 2.362], [4.008, 3.815, 9.072], [8.225, 11.563, 8.27], [3.745, 2.784, 4.778], [2.965, 6.509, 2.594], [11.219, 9.555, 4.817], [8.29, 4.341, 8.695], [0.163, 2.328, 6.784]], "O": [[10.37, 4.978, 10.784], [5.842, 4.134, 3.781], [7.092, 2.192, 8.214], [2.083, 4.05, 7.045], [7.282, 6.26, 0.501], [5.42, 7.013, 2.35], [10.053, 1.76, 8.847], [1.782, 11.355, 2.982], [0.607, 7.534, 8.82], [1.66, 1.492, 4.949], [6.024, 4.945, 10.323], [8.662, 8.459, 5.084], [4.0, 10.615, 5.677], [6.602, 9.686, 9.345], [4.614, 2.301, 7.144], [7.862, 8.284, 7.467], [2.601, 9.639, 1.182], [2.949, 5.348, 4.839], [6.249, 9.571, 4.701], [3.678, 0.352, 1.141], [3.166, 7.201, 9.492], [10.332, 4.2, 6.094], [5.432, 7.648, 8.038], [7.423, 8.733, 1.414], [0.101, 3.991, 1.041], [6.203, 4.404, 7.118], [11.191, 5.245, 8.407], [2.494, 3.954, 2.301], [9.883, 8.316, 2.453], [10.15, 5.943, 1.516], [10.152, 6.1, 4.141], [10.744, 0.832, 11.325], [3.249, 0.871, 10.248], [4.546, 2.607, 11.586], [8.43, 4.027, 4.267], [0.998, 6.419, 6.425], [5.291, 7.547, 11.124], [0.136, 10.158, 0.285], [2.873, 11.38, 7.969], [6.738, 2.319, 5.543], [2.202, 10.184, 10.269], [1.357, 5.465, 10.284], [3.168, 8.88, 7.49], [0.566, 2.031, 2.603], [8.387, 10.312, 3.299], [0.774, 0.615, 9.306], [9.867, 10.358, 9.958], [1.343, 10.24, 6.145], [9.376, 10.562, 0.955], [3.54, 6.225, 7.166], [7.423, 7.057, 9.645], [7.93, 6.654, 2.93], [8.413, 6.032, 6.077], [3.942, 8.199, 4.507], [7.233, 2.06, 2.959], [8.431, 10.937, 5.848], [1.438, 7.897, 11.347], [4.322, 10.411, 3.046], [11.108, 0.252, 4.081], [10.367, 7.5, 6.989], [9.081, 3.515, 0.926], [0.31, 3.062, 9.915], [1.905, 2.171, 0.402]], "Si": [[6.869, 7.178, 1.786], [10.426, 10.833, 11.323], [6.805, 8.25, 8.712], [8.779, 9.455, 1.985], [7.038, 3.108, 4.153], [3.068, 10.901, 2.16], [2.238, 11.594, 9.411], [7.834, 9.925, 4.821], [2.795, 10.285, 6.743], [11.662, 4.647, 9.869], [0.876, 0.87, 3.732], [6.375, 6.433, 10.775], [1.34, 3.11, 1.632], [9.541, 6.714, 2.768], [1.642, 7.051, 9.975], [10.266, 4.531, 0.713], [2.343, 5.443, 6.309], [9.382, 4.992, 5.145], [3.823, 7.552, 8.038], [8.832, 7.563, 6.431], [6.146, 2.768, 7.033], [1.546, 9.504, 11.588], [4.6, 9.636, 4.506], [11.215, 1.559, 9.902], [3.371, 1.583, 0.062], [11.607, 6.638, 7.621]]}}, "run_times": ["melt and quench on the learned potential PET-MAD-S 1.6 (with VASP's single points, to correct its pressure), 6 runs (100 to 102 atoms): 6,418 to 8,097 s each on 4 vCPUs (AMD EPYC).", "r²SCAN+rVV10 relaxation in VASP, 6 runs (100 to 102 atoms): 406 to 955 s each on 16 vCPUs (AMD EPYC, Intel Xeon).", "r²SCAN response to a field in VASP, 4 runs (100 atoms): 1,540 to 2,280 s each on 16 vCPUs (AMD EPYC).", "r²SCAN+rVV10 force constants in VASP, 4 runs (100 atoms): 793 to 1,012 s each on 16 vCPUs (AMD EPYC).", "r²SCAN+rVV10 elastic constants in VASP, 6 runs (100 to 102 atoms): 1,053 to 1,857 s each on 16 vCPUs (AMD EPYC).", "HSE06 levels in VASP, 4 runs (100 atoms): 206 to 255 s each on 16 vCPUs (AMD EPYC, Intel Xeon).", "r²SCAN optical spectrum in VASP, 4 runs (100 atoms): 782 to 1,418 s each on 16 vCPUs (AMD EPYC)."]}